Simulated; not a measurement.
{"formula": "CaMg3Pd", "space_group": "Pnma", "property": "electric field gradients and quadrupole couplings", "method": {"name": "r²SCAN", "program": "our DFT code", "known_error": "In our tests on 74 crystals, 83 quadrupole couplings of various elements lay typically 10% from the measured ones, and within 25% four times in five, though small ones can be far off."}, "notes": ["The gradients are for atoms at rest. Vzz is the tensor's principal value of largest size. A coupling is the size of eQVzz/h, for the isotope's tabulated quadrupole moment Q (Stone, IAEA, INDC(NDS)-0833, 2021). A site's number counts its element's sites in the structure's order.", "The gradient at Pd is what is left of large parts that cancel. In our repeats of gradients over 0.3 × 10²¹ V/m² that passed our other checks, our DFT code's and VASP's sizes differed by over a quarter at 3 of 36 sites of Pd and 12 of 55 of Pt."], "caution": "Some of these results are doubtful; see the notes after them.", "values": {"sites": {"Ca": {"Vzz_1e21_V_per_m2": 1.96, "asymmetry": 0.59, "isotope": "43Ca", "quadrupole_coupling_size_MHz": 1.93, "highest_NQR_line_MHz": 0.399}, "Mg1": {"Vzz_1e21_V_per_m2": -0.91, "asymmetry": 0.93, "Vzz_axis": "towards a neighbouring Mg", "isotope": "25Mg", "quadrupole_coupling_size_MHz": 4.36, "highest_NQR_line_MHz": 1.17}, "Mg2": {"Vzz_1e21_V_per_m2": 0.83, "asymmetry": 0.13, "Vzz_axis": "at 83° to its shortest bond (to Pd)", "isotope": "25Mg", "quadrupole_coupling_size_MHz": 3.98, "highest_NQR_line_MHz": 1.19}, "Mg3": {"Vzz_1e21_V_per_m2": -2.12, "asymmetry": 0.06, "Vzz_axis": "towards a neighbouring Pd", "isotope": "25Mg", "quadrupole_coupling_size_MHz": 10.2, "highest_NQR_line_MHz": 3.06}, "Pd": {"Vzz_1e21_V_per_m2": -2.86, "asymmetry": 0.14, "isotope": "105Pd", "quadrupole_coupling_size_MHz": 45.7, "highest_NQR_line_MHz": 13.6}}}, "structure": {"cell": {"a": 9.211, "b": 4.238, "c": 12.117}, "sites": [["Ca", "4c", 0.1841, 0.25, 0.0112], ["Mg", "4c", 0.0461, 0.25, 0.4194], ["Mg", "4c", 0.3442, 0.25, 0.278], ["Mg", "4c", 0.4018, 0.25, 0.7306], ["Pd", "4c", 0.1348, 0.25, 0.6355]], "relaxed_in": "r²SCAN", "starting_structure": "a calculated one from the Alexandria database"}, "ground_state": {"method": "r²SCAN", "program": "our DFT code", "energy_above_hull_meV_per_atom": 14, "magnetic_order": "none"}, "notes_on_the_results": {"notes": ["At Ca and Pd, a coarser mesh of k-points may change the gradient by up to a quarter, or by 0.04 × 10²¹ V/m² where it is small.", "Where the asymmetry is near 1, Vzz's sign and axis say little."]}, "run_times": {"this_property": ["Our DFT code, r²SCAN single point with electric field gradients, 2 runs (20 atoms): 15 s (192 k-points) and 22 s (400 k-points) on 16 vCPUs (AMD EPYC)."]}}